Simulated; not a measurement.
{"reaction": "SI2 → SI + I", "what": "Loss of I from sulfur diiodide as a radical, in the gas", "about": "Each species is calculated as one uncharged molecule in vacuum, in its lowest form found, whatever its form in a real solid, liquid or vapour. Molecules are chosen to fill series, and some have never been made.", "series": ["Loss of I from MI2 as a radical, in the gas", "Loss of X from SX2 as a radical, in the gas"], "method": {"program": "The DFT code, in Gaussian basis sets, with all electrons and scalar relativity (X2C).", "structures": "Shapes, conformers and spins were searched with the learned potential OrbMol-v2. The lowest few of each spin were then relaxed in PBE0-D3(BJ), which also gave the harmonic vibrations. That used x2c-TZVPPall on C and H, and the energies' basis on other atoms.", "energies": "Single points on those structures, each with a search for lower electronic states, in x2c-TZVPPall (quadruple zeta from K on) with added diffuse functions, and with no counterpoise correction. Open shells are unrestricted, and so is a singlet where that lowers it. Each species has the spin that is lowest in ωB97M-V, which is the main method. ωB97M(2) is a double hybrid.", "CCSD(T)": "On restricted Hartree–Fock orbitals, in x2c-TZVPPall, plus MP2's change on going to x2c-QZVPPall with added diffuse functions. Hf to Hg instead have cc-pwCVTZ-PP and cc-pwCVQZ-PP, with core potentials. The valence is correlated, with any shells just under it, and the rest is frozen. It isn't extrapolated to a complete basis.", "thermal_terms": "An ideal gas at 1 bar, of rigid rotors with PBE0-D3(BJ)'s unscaled harmonic vibrations. The entropy of modes under about 100 cm⁻¹ is damped by Grimme's formula. Only one conformer counts, so entropies and free energies of floppy molecules are rough. All the methods share these terms, and the spin–orbit shift.", "charges_and_bond_orders": "Intrinsic charges and spin populations come from the DFT code's own form of intrinsic atomic orbitals, and bond orders are Wiberg–Mayer indices in similar orbitals.", "spin_orbit_coupling": "Its shift is that of self-consistent two-component PBE0, in a triple-zeta basis with spin–orbit core potentials on heavy atoms. A light degenerate radical has its first-order lowering instead, and a free F, Cl or Br atom has its hydride's shift plus that lowering (an atom's from the DFT code's built-in PBE atom)."}, "check_against_measurements": "This reaction counts as unchecked, as the check had too few cases like it. On 36 measured main-group bond enthalpies (nearly all to H, halogens or alkyls, and none of them to Ga or In), ωB97M-V is off by a mean of 10 kJ/mol (3.1%), and passes the marks that were set beforehand.", "check_of_the_search": "Of 139 random reactions that were searched again, with 2.5 times the effort and other random starts, 0 of 263 species and 2 of 32 saddles came out over 4 kJ/mol lower. The largest fall in a barrier was 41 kJ/mol (13%). The reaction enthalpies moved by a mean of 0.1 kJ/mol (0.04%). That leaves out 1 whose repeat hadn't ended.", "doubts": ["SI has a degenerate ground state, whose spin–orbit lowering (about 9 kJ/mol to first order) is treated only roughly, and may be missed in part or wholly. Every method shares that error."], "products_less_reactants": {"enthalpy_at_298_K_kJ_per_mol": {"ωB97M-V": 144.3, "PBE0-D3(BJ)": 153.6, "r²SCAN-D4": 147.3, "ωB97M(2)": 152.3, "CCSD(T)": 148.6}, "agreement": "The 5 values agree on its sign. They span 9 kJ/mol, or 6% of ωB97M-V's.", "its_parts_kJ_per_mol": {"ωB97M-V electronic energy": 185.2, "spin–orbit shift": -40.5, "PBE0-D3(BJ) zero-point energy": -2.4, "heating to 298 K": 2.0}, "PBE0-D3(BJ)_entropy_at_298_K_J_per_mol_K": 114, "ωB97M-V_Gibbs_energy_at_1_bar_kJ_per_mol": {"298 K": 110, "500 K": 87, "700 K": 63}, "D3(BJ)_dispersion's_part_of_PBE0's_value_kJ_per_mol": 7.7}, "the_broken_bond_in_PBE0-D3(BJ)": {"ligand": "I", "distances_Å": {"S–I": 2.373}, "bond_order": 0.99, "relaxed_force_constant_N_per_m": 198, "ligand's_intrinsic_charge_e": 0.07, "ligand's_Bader_charge_e": 0.11, "electronic_energy_to_part_the_unrelaxed_fragments_kJ_per_mol": 198, "their_relaxation_afterwards_kJ_per_mol": {"the rest": -4, "the ligand": 0}}, "ceilings_on_the_rate": {"method": "A rough ceiling, as no path was searched: the equilibrium constant, times the rate at which the two products would rejoin if every collision of hard spheres 5 Å across did so, and at most kT/h. A barrier to rejoining, a change of spin or the need to line up makes the real rate lower, perhaps by powers of ten. It's the forward rate alone, in the high-pressure limit, so a small molecule at a reactor's pressure can be far slower, and a surface far faster. The rates aren't checked against measurements, and an error of 10 kJ/mol changes one 8-fold at 300 °C. The methods share their entropies, whose error can be tenfold too, and isn't in the spread.", "200 °C": {"log10_of_the_rate_per_s": {"ωB97M-V": -0.3, "PBE0-D3(BJ)": -1.3, "r²SCAN-D4": -0.6, "ωB97M(2)": -1.2, "CCSD(T)": -0.7}, "spread_across_methods_in_powers_of_ten": 1.0, "in_ωB97M-V": {"set_by": "the products' parting", "ΔH_kJ_per_mol": 145, "log10_of_the_prefactor_of_exp(−ΔH/RT)_per_s": 15.7}}, "300 °C": {"log10_of_the_rate_per_s": {"ωB97M-V": 2.5, "PBE0-D3(BJ)": 1.7, "r²SCAN-D4": 2.2, "ωB97M(2)": 1.8, "CCSD(T)": 2.1}, "spread_across_methods_in_powers_of_ten": 0.8, "in_ωB97M-V": {"set_by": "the products' parting", "ΔH_kJ_per_mol": 145, "log10_of_the_prefactor_of_exp(−ΔH/RT)_per_s": 15.7}}, "400 °C": {"log10_of_the_rate_per_s": {"ωB97M-V": 4.5, "PBE0-D3(BJ)": 3.7, "r²SCAN-D4": 4.2, "ωB97M(2)": 3.8, "CCSD(T)": 4.1}, "spread_across_methods_in_powers_of_ten": 0.7, "in_ωB97M-V": {"set_by": "the products' parting", "ΔH_kJ_per_mol": 145, "log10_of_the_prefactor_of_exp(−ΔH/RT)_per_s": 15.7}}}, "species": [{"species": "SI2", "name": "sulfur diiodide", "formula": "I2S", "spin": "singlet", "starts_relaxed": {"by the learned potential": 8, "by DFT, until clearly higher": 3}, "in_PBE0-D3(BJ)": {"bonds_to_the_centre": [{"ligand": "I", "count": 2, "distances_Å": {"S–I": 2.373}, "bond_order": 0.99, "relaxed_force_constant_N_per_m": 198, "ligand's_intrinsic_charge_e": 0.07}], "angles_degrees": {"I–S–I": [106]}, "centre's_charge_e": {"intrinsic": -0.14, "Bader": -0.22}, "dipole_moment_D": 0.46, "highest_filled_level_eV": -6.75, "orbital_gap_eV": 3.52, "zero_point_energy_kJ_per_mol": 4.9, "entropy_at_298_K_J_per_mol_K": 319, "strongest_harmonic_infrared_bands_[cm⁻¹,km/mol]": [[378, 17]], "atoms_Å": "S 0.000 0.000 0.000; I -0.790 -0.310 2.216; I 1.982 -1.293 -0.178"}}, {"species": "SI", "name": "sulfur monoiodide", "formula": "IS", "spin": "doublet", "⟨S²⟩_in_ωB97M-V": 0.755, "starts_relaxed": {"by the learned potential": 8, "by DFT, until clearly higher": 1}, "in_PBE0-D3(BJ)": {"bonds_to_the_centre": [{"ligand": "I", "count": 1, "distances_Å": {"S–I": 2.298}, "bond_order": 1.34, "relaxed_force_constant_N_per_m": 263, "ligand's_intrinsic_charge_e": 0.2}], "centre's_charge_e": {"intrinsic": -0.2, "Bader": -0.2}, "centre's_intrinsic_spin_population": 0.8, "dipole_moment_D": 1.06, "highest_filled_level_eV": -6.71, "orbital_gap_eV": 2.27, "zero_point_energy_kJ_per_mol": 2.5, "entropy_at_298_K_J_per_mol_K": 252, "strongest_harmonic_infrared_bands_[cm⁻¹,km/mol]": [[418, 4]], "atoms_Å": "S 0.000 0.000 0.000; I -0.695 -0.472 2.138"}}, {"species": "I", "name": "iodine atom", "formula": "I", "smiles": "[I]", "spin": "doublet", "⟨S²⟩_in_ωB97M-V": 0.753}], "run_times": ["search over shapes, conformers and spins, with the learned potential OrbMol-v2, 2 runs (2 to 3 atoms): 7 s each on 4 vCPUs (Intel Xeon).", "PBE0-D3(BJ) relaxations and vibrations, in the DFT code, 3 runs (1 to 3 atoms): 6 to 188 s each on 4 vCPUs (AMD EPYC).", "single points in four functionals, with PBE0's charges and bond orders, in the DFT code, 3 runs (1 to 3 atoms): 7 to 79 s each on 4 vCPUs (AMD EPYC).", "PBE0 single points without and with spin–orbit coupling, in the DFT code, 3 runs (1 to 3 atoms): 4 to 13 s each on 4 vCPUs (AMD EPYC).", "CCSD(T) in a triple-zeta basis, and MP2 in a quadruple-zeta one, in the DFT code (3 atoms): 16 s on 8 vCPUs (AMD EPYC).", "CCSD(T) in a triple-zeta basis, and MP2 in a quadruple-zeta one, in the DFT code, 2 runs (1 to 2 atoms): 5 to 15 s each on 4 vCPUs (AMD EPYC).", "PBE0-D3(BJ) single points of the two unrelaxed fragments, in the DFT code (2 atoms): 8 s on 4 vCPUs (AMD EPYC)."]}